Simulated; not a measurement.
{"material": "Al0.67Sc0.33N with Gd on 12.5% of the cation sites, stress-free", "series": ["Wurtzites with 6 Gd on cation sites, in a cell of 48 formula units, stress-free: the host changes", "Al0.67Sc0.33N with 6 X on cation sites, in a cell of 48 formula units, stress-free: the element X changes", "Al0.67Sc0.33N with n Gd on cation sites, in a cell of 48 formula units, stress-free: the number n changes"], "method": "Plane-wave PAW DFT in our DFT code, with static nuclei, in a neutral periodic cell of 48 formula units, Al26Sc16Gd6N48. Structures were searched with the learned potential PET-MAD, which also proposed the steps, and relaxed on r²SCAN+rVV10's forces at the k-point (¼, ¼, ¼). Values in r²SCAN, PBEsol and LDA are each relaxed again in that functional, on its own lattice, and HSE06's are single points on the r²SCAN+rVV10 structures. Energies, gaps and charges are taken on four k-points that include Γ, after a search for lower electronic states, which also tries spin in the main method, and in the others if the gap is narrow. A gap is between the last filled and the first empty level there, a defect's included. The smooth cutoff is centred at 570 eV, or 510 eV in HSE06. The cell's size and c/a are free, and it keeps its hexagonal shape. The cations are in one fixed quasi-random arrangement. The 4f shell of Gd is held in the core. Coordinations are Hoppe's effective ones, with their weighted bond lengths. The dopants' and vacancies' sites aren't searched again in the reversed state, so it can differ in energy. Uniform reversal is a climbing elastic band on which the columns of atoms along c are held in step. The atoms are otherwise free. A barrier is its top over the starting state. That top wasn't tested for a second unstable direction, so a lower way may lie beside it. The polarisation is half the charge that a reversal moves along c, by Berry phases. Those phases, and the images' and the reversed state's energies, are at (¼, ¼, ¼). The steepest slope is the field along c at which the band's own path would run downhill throughout. Nothing is relaxed in a field, so it only estimates the intrinsic coercive field. Real films switch by nuclei and moving walls, at lower fields. The free path holds no atoms, and its barrier depends on the cell's size. It was searched with PET-MAD, on which its way between the saddles rests. The other methods have only the saddle that is highest in the main one.", "known_errors": ["The checks against measurements give mean differences, for r²SCAN+rVV10 unless another method is named. Our marks were set beforehand. A value's is in brackets, and changes between compositions or stresses have to be within 50% of their size, with 80% going the right way.", "The polarisation, against the remanent one of AlScN, AlBN, AlYN, AlGdN, GaScN and ZnMgO films: 7% off on 15 values (mark 10%); the changes are 37% off; 6 of 6 go the right way. This met our marks.", "The steepest slope of a uniform reversal's energy against its polarisation, in stress-free cells, against alloy films' coercive fields: 4.0 times as large on 9 values (mark 50%). This missed our marks. In clamped AlScN it's 6 times. Films switch by nuclei and moving walls.", "That slope's relative changes, against those of coercive fields: the changes are 39% off; 12 of 14 go the right way. This met our marks.", "Barriers have no measured values. Other dopants weren't checked, nor the effects of vacancies.", "VASP's r²SCAN+rVV10 differs by 1% on 6 barriers (of 228 meV per formula unit on average).", "In undoped crystals, on 24 barriers (of 409 meV per formula unit on average), the differences from the RPA are 3% for r²SCAN+rVV10, 4% for r²SCAN, 8% for PBEsol, 4% for LDA and 2% for HSE06.", "The free path is searched twice, the second time harder, and the lower sound one is kept. ", "Our DFT code warns that the Berry phases' mesh is coarse, but 2×2×4 k-points changed 7 polarisations by 0.2% at most.", "Another quasi-random arrangement of the dopants changed 12 uniform barriers by 4% on average, and 19 meV per formula unit at most."], "starting_state": {"r²SCAN+rVV10": {"a_A": 3.367, "c_A": 5.041, "c_over_a": 1.497, "mean_u": 0.4027, "least_and_most_buckling_of_a_column_A": [0.25, 0.64], "volume_per_cation_site_A3": 24.74, "by_element": {"Al": {"coordination": 3.9, "bond_A": 1.917, "bader_charge_e": 2.48}, "Sc": {"coordination": 4.0, "bond_A": 2.099, "bader_charge_e": 1.88}, "Gd": {"coordination": 4.2, "bond_A": 2.259, "bader_charge_e": 1.86}, "N": {"coordination": 3.6, "bond_A": 1.983, "bader_charge_e": -2.21}}}, "gap_eV": {"r²SCAN+rVV10": 3.29, "HSE06": 4.13}}, "uniform_reversal": {"by the layered hexagonal structure": {"motion": "Each buckled layer flattens, and buckles the other way.", "barrier_meV_per_formula_unit": {"r²SCAN+rVV10": 112.7, "r²SCAN": 121.8, "PBEsol": 78.3, "LDA": 73.5, "HSE06": 111.6}, "polarisation_uC_per_cm2": {"r²SCAN+rVV10": 96.8, "r²SCAN": 98.0, "PBEsol": 94.5, "LDA": 94.1}, "steepest_slope_as_a_field_there_and_back_MV_per_cm": {"r²SCAN+rVV10": [14.2, 13.6], "r²SCAN": [15.1, 14.4], "PBEsol": [10.4, 9.9], "LDA": [10.2, 9.4]}, "reversed_state's_energy_meV_per_formula_unit": {"r²SCAN+rVV10": 11.2, "r²SCAN": 10.9, "PBEsol": 9.5, "LDA": 10.3}, "r²SCAN+rVV10": {"anions'_mean_travel_against_the_cations_A": 0.981, "effective_charge_of_an_anion_over_that_travel_e": -3.05, "images": {"charge_switched_uC_per_cm2": [0.0, 6.0, 13.9, 25.0, 41.4, 66.0, 100.8, 130.8, 152.7, 168.1, 179.1, 187.4, 193.7], "energy_meV_per_formula_unit": [0.0, 5.2, 20.3, 44.5, 74.5, 101.2, 111.7, 103.2, 81.1, 54.8, 31.7, 16.5, 11.2], "largest_force_left_eV_per_A": 0.07}}, "top": {"r²SCAN+rVV10": {"a_A": 3.516, "c_A": 4.454, "c_over_a": 1.267, "mean_u": 0.5036, "least_and_most_buckling_of_a_column_A": [-0.03, 0.0], "volume_per_cation_site_A3": 23.85, "by_element": {"Al": {"coordination": 4.2, "bond_A": 1.98, "bader_charge_e": 2.5}, "Sc": {"coordination": 4.8, "bond_A": 2.134, "bader_charge_e": 1.88}, "Gd": {"coordination": 4.9, "bond_A": 2.274, "bader_charge_e": 1.85}, "N": {"coordination": 4.2, "bond_A": 2.049, "bader_charge_e": -2.21}}}, "gap_eV": {"r²SCAN+rVV10": 1.38, "HSE06": 2.13}}}}, "lowest_free_path_found": {"search": "PET-MAD relaxed 10 paths, towards 1 reversed state. The one that was kept, by its r²SCAN+rVV10 top, began as the route by the layered hexagonal structure, taken as a moving front. It has 13 high summits in PET-MAD, of which r²SCAN+rVV10 refined 3.", "barrier_meV_per_formula_unit": {"r²SCAN+rVV10": 53.6, "r²SCAN": 53.3, "PBEsol": 46.8, "LDA": 46.1, "HSE06": 51.8}, "r²SCAN+rVV10": {"barrier_eV_per_cell": 2.57, "barrier_over_the_lowest_uniform_one": 0.48, "columns_at_the_top": {"under a fifth of the way": 18, "on their way": 3, "over four fifths of the way": 3}}, "top": {"r²SCAN+rVV10": {"a_A": 3.407, "c_A": 4.928, "c_over_a": 1.446, "mean_u": 0.4485, "least_and_most_buckling_of_a_column_A": [-0.52, 0.59], "volume_per_cation_site_A3": 24.77, "by_element": {"Al": {"coordination": 3.8, "bond_A": 1.913, "bader_charge_e": 2.48}, "Sc": {"coordination": 4.1, "bond_A": 2.103, "bader_charge_e": 1.88}, "Gd": {"coordination": 4.4, "bond_A": 2.279, "bader_charge_e": 1.88}, "N": {"coordination": 3.6, "bond_A": 1.981, "bader_charge_e": -2.21}}}, "gap_eV": {"r²SCAN+rVV10": 2.57, "HSE06": 3.33}}}, "changes": {"from": "AlN with Sc on 33.3% of the cation sites, stress-free", "the barrier to uniform reversal by the layered hexagonal structure, in meV per formula unit": {"r²SCAN+rVV10": 30.9, "r²SCAN": 30.6, "PBEsol": 25.6, "LDA": 27.5, "HSE06": 31.3, "methods_agree_on_the_sign": "yes"}, "the barrier on the lowest free path found, in meV per formula unit": {"r²SCAN+rVV10": -6.4, "r²SCAN": -4.8, "HSE06": -5.1, "methods_agree_on_the_sign": "yes"}, "the polarisation that reverses by the layered hexagonal structure, in μC/cm²": {"r²SCAN+rVV10": -13.7, "r²SCAN": -13.3, "PBEsol": -13.9, "LDA": -14.5, "methods_agree_on_the_sign": "yes"}}, "r²SCAN+rVV10_structure_at_the_top_by_the_layered_hexagonal_structure": {"cell_A": [[10.548, 0.0, 0.0], [0.0, 12.18, 0.0], [0.0, 0.0, 8.908]], "fractional_positions": {"Al": "0.9974 0.0033 0.9763; 0.1652 0.2340 0.9789; 0.9957 0.1542 0.2154; 0.9889 0.0043 0.4736; 0.9930 0.1519 0.7343; 0.1597 0.9276 0.2286; 0.0025 0.4988 0.4696; 0.9961 0.6717 0.7277; 0.1571 0.9242 0.7217; 0.3400 0.1604 0.2199; 0.5017 0.4097 0.2336; 0.5107 0.2441 0.4705; 0.3408 0.5036 0.9801; 0.4984 0.7573 0.9694; 0.5038 0.9221 0.2258; 0.5015 0.7572 0.4793; 0.5057 0.9173 0.7232; 0.8383 0.2353 0.9847; 0.6670 0.1620 0.2288; 0.6658 0.0058 0.4739; 0.8295 0.2317 0.4650; 0.6709 0.1586 0.7218; 0.8285 0.9313 0.2221; 0.6613 0.5004 0.4671; 0.6594 0.6738 0.7253; 0.8312 0.9306 0.7273", "Sc": "0.1778 0.4086 0.2194; 0.0037 0.4957 0.9802; 0.1631 0.7609 0.9688; 0.1634 0.7608 0.4817; 0.3295 0.9934 0.9782; 0.5044 0.2494 0.9818; 0.3397 0.9933 0.4727; 0.3419 0.1576 0.7302; 0.5056 0.4140 0.7136; 0.3381 0.6784 0.2226; 0.3426 0.5079 0.4669; 0.3394 0.6773 0.7260; 0.6646 0.0038 0.9757; 0.8354 0.3990 0.2319; 0.8251 0.7662 0.9686; 0.6527 0.6754 0.2249", "Gd": "0.1627 0.2361 0.4711; 0.1715 0.4135 0.7279; 0.9947 0.6730 0.2245; 0.8332 0.4027 0.7182; 0.6679 0.5013 0.9794; 0.8216 0.7608 0.4813", "N": "0.9950 0.9979 0.2244; 0.1679 0.2284 0.2092; 0.9799 0.1548 0.4712; 0.1642 0.4256 0.4657; 0.9968 0.9975 0.7296; 0.1540 0.2244 0.7442; 0.9983 0.1605 0.9845; 0.1832 0.4122 0.9852; 0.0035 0.4900 0.2259; 0.1729 0.7724 0.2265; 0.0023 0.6568 0.4905; 0.1490 0.9336 0.4759; 0.9993 0.5161 0.7267; 0.1541 0.7641 0.7258; 0.9941 0.6708 0.9643; 0.1510 0.9288 0.9778; 0.3355 0.9997 0.2273; 0.5021 0.2458 0.2314; 0.3590 0.1616 0.4749; 0.5104 0.4046 0.4701; 0.3338 0.9836 0.7251; 0.5188 0.2412 0.7246; 0.3313 0.1648 0.9796; 0.4854 0.4162 0.9827; 0.3504 0.5005 0.2273; 0.4971 0.7701 0.2282; 0.3414 0.6835 0.4777; 0.5176 0.9136 0.4771; 0.3479 0.5100 0.7253; 0.5117 0.7623 0.7248; 0.3422 0.6679 0.9751; 0.4993 0.9098 0.9764; 0.6625 0.0036 0.2310; 0.8336 0.2264 0.2298; 0.6660 0.1644 0.4688; 0.8397 0.4058 0.4656; 0.6623 0.0017 0.7226; 0.8336 0.2170 0.7253; 0.6777 0.1708 0.9858; 0.8475 0.3912 0.9845; 0.6600 0.4930 0.2419; 0.8144 0.7757 0.2186; 0.6425 0.6597 0.4769; 0.8280 0.9432 0.4821; 0.6628 0.5165 0.7095; 0.8253 0.7609 0.7342; 0.6519 0.6827 0.9733; 0.8400 0.9349 0.9720"}}, "run_times": ["one route's r²SCAN+rVV10 relaxations and elastic bands in our DFT code, with starts and steps from PET-MAD (96 atoms): 1,237 s on 8 vCPUs (AMD EPYC).", "a search for paths with PET-MAD, and its r²SCAN+rVV10 saddles in our DFT code, 2 runs (96 atoms): 3,288 to 5,464 s each on 16 vCPUs (AMD EPYC).", "r²SCAN+rVV10 single points in our DFT code, with a search for lower electronic states and Bader charges (96 atoms): 374 s on 16 vCPUs (AMD EPYC).", "the phases, bands and saddle relaxed again in r²SCAN, in our DFT code, with steps from PET-MAD (96 atoms): 840 s on 8 vCPUs (AMD EPYC).", "r²SCAN single points in our DFT code, with a search for lower electronic states (96 atoms): 211 s on 16 vCPUs (AMD EPYC).", "the phases, bands and saddle relaxed again in PBEsol, in our DFT code, with steps from PET-MAD (96 atoms): 507 s on 8 vCPUs (AMD EPYC).", "PBEsol single points in our DFT code, with a search for lower electronic states (96 atoms): 96 s on 16 vCPUs (AMD EPYC).", "the phases, bands and saddle relaxed again in LDA, in our DFT code, with steps from PET-MAD (96 atoms): 363 s on 8 vCPUs (AMD EPYC).", "LDA single points in our DFT code, with a search for lower electronic states (96 atoms): 133 s on 16 vCPUs (AMD EPYC).", "HSE06 single points in our DFT code, with a search for lower electronic states (96 atoms): 87 s on one H200.", "r²SCAN+rVV10 single points in our DFT code, with a search for lower electronic states and Berry phases (96 atoms): 344 s on 16 vCPUs (AMD EPYC).", "r²SCAN single points in our DFT code, with a search for lower electronic states and Berry phases (96 atoms): 179 s on 16 vCPUs (AMD EPYC).", "PBEsol single points in our DFT code, with a search for lower electronic states and Berry phases (96 atoms): 158 s on 16 vCPUs (AMD EPYC).", "LDA single points in our DFT code, with a search for lower electronic states and Berry phases (96 atoms): 101 s on 16 vCPUs (AMD EPYC)."]}